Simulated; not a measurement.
{"formula": "Bi2NiMnO6", "space_group": "C2/c", "property": "surface energy and band edges", "of": {"face": "(1 1 1)", "termination": "O (out of Bi2O2), with Bi2O (out of Bi2O2) at 0.22 Å and O at 1.56 Å beneath it as cut"}, "method": {"name": "r²SCAN+U (U = 2.4 eV on Ni and 1.7 eV on Mn) on a slab", "program": "dft", "known_error": "Magnets with a gap are untested, and on ten faces of other crystals ionisation energies were on average 0.8 eV too low in r²SCAN and 0.4 eV off in HSE06, and up to 1.7 and 1.1 too low. No slab in those tests had a U."}, "notes": ["The slab was started in the crystal's magnetic order, and no other was tried at the face.", "The band edges are the crystal's own, and leave out the face's states in the gap.", "The moments are sizes, for each element's outermost atoms, however deep those lie. Each is within a sphere whose radius is about 0.4 of its atom's shortest bond, so a change in that bond at the face changes the value by that alone.", "The cut isn't flat, but goes round some atoms.", "The cut breaks 6.6 Bi–O (2.42 to 2.62 Å), 3.3 Mn–O (1.90 Å) and 3.3 Ni–O (2.08 Å) bonds per nm², besides 10.0 Bi–O (2.73 to 2.98 Å) contacts, for the two new faces together.", "With a U, the d or f electrons at a face may have several states, and no other was sought.", "The slab is bare and stoichiometric. A learned potential (PET-OMat) chose its cut and starting positions, from which r²SCAN+U relaxed it, with its middle held. A reconstruction may have been missed.", "The remaining notes are on the crystal's structure and ground state.", "In our tests on oxides, the gap in r²SCAN with a U missed measured ones by 0.5 eV on average, and was about as often too wide as too narrow.", "r²SCAN+U can choose the wrong magnetic order, or give one to a crystal that really has none."], "caution": "The crystal's structure or ground state is in some doubt; see the notes after the results.", "values": {"surface_energy_J_per_m2": 0.85, "ionisation_energy_eV": 5.16, "electron_affinity_eV": 3.81, "gap_at_face_eV": 1.16, "empty_surface_states_below_conduction_bottom_eV": 0.19, "tensile_surface_stress_averaged_over_directions_N_per_m": 1.4, "outer_atoms_move_out_from_slab_middle_A": {"O": -0.05}, "moment_within_spheres_of_topmost_atoms_μB": {"Ni": 1.67, "Mn": 2.67}, "their_moment_within_spheres_in_the_crystal_μB": {"Ni": 1.67, "Mn": 2.73}}, "structure": {"cell": {"a": 9.479, "b": 5.432, "c": 9.583, "beta": 107.8}, "sites": [["Bi", "8f", 0.1324, 0.2206, 0.6248], ["Ni", "4e", 0, 0.2379, 0.25], ["Mn", "4c", 0.25, 0.25, 0], ["O", "8f", 0.0912, 0.1938, 0.0819], ["O", "8f", 0.1512, 0.0382, 0.8426], ["O", "8f", 0.1604, 0.4648, 0.3862]], "relaxed_in": "r²SCAN+U (U = 2.4 eV on Ni and 1.7 eV on Mn)", "starting_structure": "a calculated one from the Materials Project", "slab": {"atoms": 100, "thickness_A": 19.5, "surface_cell": {"a": 5.46, "b": 11.02, "gamma": 89.2}}}, "ground_state": {"method": "r²SCAN+U", "program": "dft", "energy_above_hull_meV_per_atom": 15, "magnetic_order": "ferromagnetic"}, "notes_on_the_results": {"notes": ["A calculation of the band edges in HSE06 failed.", "The values leave out spin–orbit coupling, which takes the crystal's gap from 1.35 to 1.27 eV, and can move both band edges.", "The remaining notes are on the crystal's structure and ground state.", "The crystal's relaxation began in space group C2 with 20 atoms in the primitive cell, and ended within 0.03 Å of the higher symmetry of space group C2/c.", "The gap depends on the magnetic order: on the k-points of the final runs in r²SCAN+U, an order with opposed spins at +13.3 meV per Ni or Mn atom has a gap about 0.3 eV wider than the given order's."]}, "run_times": {"this_property": ["The learned potential PET-OMat, first guess at the structure, which DFT may not use (20 atoms): 10 s on 4 vCPUs (Intel Xeon).", "The learned potential PET-OMat, screening and relaxations of candidate slabs, 3 runs (at most 96 atoms): from 91 s (1 face) to 6.4 min (15 faces) on 16 vCPUs (AMD EPYC), summing to 9.9 min.", "r²SCAN+U relaxation in a fixed cell, 7 runs (spin-polarised, cell with vacuum): from 2.4 min (60 atoms, 6 k-points, 10 steps) to 8.5 min (80 atoms, 6 k-points, 7 steps) on 16 vCPUs, summing to 35 min.", "r²SCAN+U relaxation in a fixed cell (100 atoms, 6 k-points, spin-polarised, cell with vacuum, 5 steps): 9 s on one H100 GPU.", "r²SCAN+U relaxation in a fixed cell (100 atoms, 28 k-points, spin-polarised, cell with vacuum, 9 steps): 16 min on 32 vCPUs (AMD EPYC).", "r²SCAN+U single point, 3 runs (spin-polarised): from 53 s (20 atoms, 56 k-points) to 7.0 min (60 atoms, 8 k-points, cell with vacuum) on 4 vCPUs, summing to 10 min.", "r²SCAN+U single point (100 atoms, 8 k-points, spin-polarised, cell with vacuum): 7 s on one H100 GPU.", "r²SCAN+U single point, 10 runs (spin-polarised): from 18 s (20 atoms, 72 k-points) to 8.2 min (60 atoms, 60 k-points, cell with vacuum) on 16 vCPUs (AMD EPYC), summing to 35 min.", "r²SCAN+U single point (100 atoms, 60 k-points, spin-polarised, cell with vacuum): 16 min on 32 vCPUs (AMD EPYC).", "r²SCAN+U single point with band energies, 3 runs (spin-polarised, cell with vacuum): from 6.7 min (100 atoms, 8 k-points, bands at 22 k-points) to 10 min (120 atoms, 12 k-points, bands at 18 k-points) on 16 vCPUs, summing to 26 min.", "r²SCAN+U single point with band energies (20 atoms, 32 k-points, bands at 1 k-point, spin-polarised): 19 s on 4 vCPUs (Intel Xeon 6975P-C).", "HSE06 single point with band energies (20 atoms, 32 k-points, bands at 1 k-point, spin-polarised): 1.8 min on 16 vCPUs (Intel Xeon).", "HSE06 single point, unfinished (60 atoms, 6 k-points, spin-polarised, cell with vacuum): 6.3 h on 16 vCPUs (AMD EPYC).", "r²SCAN+U single point, 2 runs (spin-polarised, cell with vacuum): 85 s (60 atoms, 12 k-points) and 21 min (100 atoms, 60 k-points) on 16 vCPUs (AMD EPYC).", "r²SCAN+U single point with band energies (100 atoms, 60 k-points, bands at 22 k-points, spin-polarised, cell with vacuum): 23 min on 16 vCPUs (AMD EPYC).", "HSE06 single point, unfinished (60 atoms, 12 k-points, spin-polarised, cell with vacuum): 10 h on 16 vCPUs (AMD EPYC).", "Together these used 319 vCPU-hours and 16 s of an H100.", "These runs were for 5 cuts of its faces together."]}}